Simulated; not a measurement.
{"formula": "DyCo3B2", "space_group": "P6/mmm", "property": "altermagnetism and spin splitting", "method": {"name": "r²SCAN", "program": "our DFT code", "known_error": "Its classing of a given order agreed with a second analysis for all 137 antiferromagnets in our tests, so it is as sure as the calculated order and structure."}, "notes": ["The class leaves out the moments of the 4f electrons that are held in the core, and so holds only while those have no order of their own.", "The remaining notes are on the crystal's structure and ground state.", "Dy is calculated as trivalent, with its 4f electrons held in the core, so their moment and levels are left out. Its PAW file is pslibrary's, regenerated with an added f projector that was set by agreement with VASP.", "r²SCAN puts the magnetic metals Cr, Fe and Co too low in energy beside many of their compounds, so one that has been made can seem unstable, most of all where that element is among its competing phases.", "r²SCAN can give a metal moments that are too large, or that the real one lacks, and can choose the wrong order."], "values": {"is_altermagnet_without_4f_moments": false, "largest_spin_moment_within_a_sphere_without_4f_moments_μB": 0.61}, "structure": {"cell": {"a": 5.022, "c": 2.936}, "sites": [["Dy", "1a", 0, 0, 0], ["Co", "3g", 0.5, 0, 0.5], ["B", "2c", "1/3", "2/3", 0]], "relaxed_in": "r²SCAN", "starting_structure": "a measured one from the Crystallography Open Database"}, "ground_state": {"method": "r²SCAN", "program": "our DFT code", "energy_above_hull_meV_per_atom": 20, "magnetic_order_without_4f_moments": "antiferromagnetic"}, "notes_on_the_results": {"notes": ["In the calculated order, spins are opposed in 2/3 of the Co–Co pairs at 2.51 Å and in none at 2.94 Å. The real crystal's pattern can be another.", "It isn't an altermagnet, since a translation takes one spin's atoms to the other's, which makes the two spins' bands the same at every k-point. None of the orders that were searched is one."]}}